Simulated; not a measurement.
{"title": "Dissociative adsorption, on bare α-quartz SiO₂(0001), closed by siloxane bridges: BCl₃ dissociates at its bond to Cl", "sort": "dissociative adsorption", "process": "Steps of this sort occur in chemical vapour and atomic layer deposition. These molecules and this surface are one of many combinations that were calculated for comparison, and need not be a working process.", "equation": "BCl₃ → BCl₂* + Cl*", "notation": "A star marks what is bound to the surface.", "surface": "bare α-quartz SiO₂(0001), closed by siloxane bridges", "molecules": ["BCl₃, boron trichloride"], "series": [{"series": "on several surfaces: BCl₃ dissociates at its bond to Cl", "what_changes": "the surface", "here": "bare α-quartz SiO₂(0001), closed by siloxane bridges"}, {"series": "on bare α-quartz SiO₂(0001), closed by siloxane bridges: MCl₃ dissociates at its bond to Cl", "what_changes": "the central atom M", "here": "B"}], "method": {"slab": "The slab was cut from the bulk crystal, with five planes of Si. Its lowest layers are held at the bulk's places, and their cut bonds are capped with OH. Its top was annealed with the learned potential PET-MAD-S 1.6, and r²SCAN+rVV10 then chose among several forms. The cell has r²SCAN+rVV10's own lattice constants. Its highest filled level lies at its back. For this record DFT relaxed all but the 56 held atoms of the slab's 126 (Si₃₅H₁₄O₇₇), in a periodic cell of 12.88 by 12.88 Å at 120° (1.44 nm²) that is 25 Å high. Any DFT that went into making the slab beforehand, as for its lattice constants, was done in our DFT code, another plane-wave PAW code.", "dft": "Plane-wave PAW DFT in VASP 6.6.1, with a cutoff of 500 eV, the Γ point alone, Gaussian smearing of 0.01 eV and a dipole correction. Each gas is one molecule in a box, at the same cutoff. The PAW datasets are VASP's B_GW, Cl_h, H_GW, O_GW_new and Si, whose projectors are applied in real space on slabs. Structures were converged on r²SCAN+rVV10's own forces, to 0.03 eV/Å unless a doubt says otherwise, by our optimiser, in which a learned potential only chooses the next point. Each energy is then a single point from a fresh start, with its total moment held at a whole number. Where a closed shell on a slab had orbitals that polarise easily, or a narrow gap, a start with opposed moments was tried too, and a triplet if that won, if the gap was narrow or, in r²SCAN+rVV10, if one atom had filled and empty levels close together. A molecule with a small gap was tried at other total moments. Other methods began from r²SCAN+rVV10's moments, and on a slab kept an open shell's total. The lowest state is given, and that search can miss a lower one. The values in HSE06-D3(BJ), rev-vdW-DF2 and RPBE are such single points on r²SCAN+rVV10's structures, and not those methods' own minima or saddles. RPBE has no dispersion term, so can put a state that dispersion binds, as it does a large adsorbed molecule, far too high. Short launches in RPBE start each run, seed its spins, and print the charges of r²SCAN+rVV10's orbitals, which they then hold still. Their energies and forces, of which VASP can warn, aren't used.", "search": "Paths were searched with the potential PET-MAD (PET-MAD-S 1.6, learned from r²SCAN without spin), with D3(BJ) added. From 4 choices of reacting atoms it relaxed 191 poses with the bonds half made, tried to climb from 5 of them to saddles, and drove the bonds from 20 other starts, and found 25 paths, repeats included. A second learned potential made 118 further searches for saddles and relaxed 200 poses of the adsorbed gas. 5 of the lowest paths were then tried in DFT. The record gives one that runs downhill from the gas if there is one, and otherwise the lowest, preferring those without side reactions. Each saddle has a negative curvature in DFT, and was followed down on both sides. A lower path, or another reaction altogether, may exist. Any barrier between the gas and the path's start wasn't searched for in DFT.", "clusters": "A value “on a cluster” is the slab's in HSE06-D3(BJ), plus the named method's less HSE06-D3(BJ)'s on H6BCl3O4Si2, which is cut from each structure around the reacting atoms, with H on its 6 cut bonds. A gas is its own cluster. Those runs are PySCF's, all-electron and scalar-relativistic (X2C), with density fitting and no counterpoise correction. The functionals are in x2c-TZVPPall with added diffuse functions, and the VV10 and rVV10 terms are evaluated on densities that were converged without them. CCSD(T) is on restricted Hartree–Fock orbitals in x2c-TZVPPall, with a frozen core, and without the empty natural orbitals that MP2 and HSE06 hardly fill. MP2 adds those orbitals and the step to x2c-QZVPPall with diffuse functions, without extrapolating. Whatever the cluster leaves out, such as most of a molecule's binding by dispersion, stays the hybrid's. As a test of the cut, the change from r²SCAN+rVV10 to HSE06-D3(BJ) in the barrier differs by 0.03 eV between cluster and slab, or 1% of that value. In six other cases, ωB97M-V's values on a cluster lay a mean 0.07 eV (6%) from its values on the whole slab in our DFT code, mostly binding more, and 0.19 eV (25%) for one adsorption.", "zero_point_terms": "They are harmonic, from the vibrations of 10 atoms at and around the reacting bonds, with all the others held. Each is for r²SCAN+rVV10's own states, and needn't suit a method whose value is between others. DFT's are from central differences of 0.03 Å, which soften the turning of an X–H, so that a free H₂'s or HF's reads up to about 200i cm⁻¹. "}, "known_errors": ["This sort of step missed our check against measurements. Against 2 measured activation energies of water's and methanol's sticking on Si(001), with zero-point terms added, r²SCAN+rVV10 was off by 0.45 eV on average (123% of their mean size), and too low in each. On the same structures the error was 0.27 eV (74%) in HSE06-D3(BJ), 0.33 eV (92%) in rev-vdW-DF2, 0.15 eV (40%) in RPBE. An apparent activation energy of sticking is only a rough measure of the saddle's energy from the gas. No precursor was checked. These checks, and any counts of repeated searches, are from calculations in our DFT code, another code. On our DFT code's structures for 81 cases, VASP's barriers and energies differed from that code's by a mean 0.016 eV in r²SCAN+rVV10 (1.4% of their mean size), by 0.009 eV or less in HSE06-D3(BJ) and RPBE (under 1%), and by 0.031 eV in rev-vdW-DF2 (3%). In the 38 quickest of 64 cases that were repeated whole, r²SCAN+rVV10's values differed by a median 0.013 eV (1%). But three of those searches ended with another path or site, and had values up to fourfold, or 1.5 eV, apart.", "In 97 random steps of this kind, searched with one potential, a second search with twice the tries found a path more than 0.1 eV lower, or one with no barrier, in 16, where barriers averaged 0.9 eV. Three slower ones hadn't ended, and neither search can find a mechanism that wasn't among its routes.", "In our DFT code, a finer k-mesh moved barriers and reaction energies by under 0.01 eV on average (under 1%), and by 0.17 eV at most.", "Energies are electronic ones, extrapolated to no smearing, with no zero-point, thermal or entropy terms and no spin–orbit coupling. They hold for this slab and coverage, and the slab's size wasn't varied for this case."], "doubts": ["This face is a dense and perfect network, which holds both Si atoms of an opened bridge close together. So a high energy here is probably mostly strain, and says little about an amorphous film's siloxane bridges."], "reacting_bonds": {"site_and_mechanism": "with the molecule's B brought to an O atom bonded to two Si, and its Cl to a Si atom bonded to four O, across the bond between those", "bonds_to_form": ["B127–O81", "Cl128–Si69"], "bonds_to_break": ["B127–Cl128", "O81–Si69"]}, "outcome": "One saddle was found on the path.", "values": [{"quantity": "barrier", "definition": "The energy of the saddle less that of the path's start.", "eV": {"r²SCAN+rVV10": 3.5, "CCSD(T) on a cluster": 3.55, "HSE06-D3(BJ)": 3.48, "rev-vdW-DF2": 3.39, "RPBE": 4.08, "ωB97M-V on a cluster": 3.44}, "agreement": "The slab's 3 methods with dispersion span 0.11 eV, or 3% of r²SCAN+rVV10's value.", "zero_point_term_to_add_eV": {"r²SCAN+rVV10": 0.0}}, {"quantity": "saddle's energy from the gas", "definition": "The energy of the saddle less that of the reactants apart. It's negative where the saddle lies below the gas's level.", "eV": {"r²SCAN+rVV10": 3.16, "CCSD(T) on a cluster": 3.15, "HSE06-D3(BJ)": 3.07, "rev-vdW-DF2": 3.08, "RPBE": 4.27, "ωB97M-V on a cluster": 3.02}, "agreement": "The slab's 3 methods with dispersion agree on the sign, and span 0.09 eV, or 3% of r²SCAN+rVV10's value. RPBE, without dispersion, has the same sign as r²SCAN+rVV10.", "zero_point_term_to_add_eV": {"r²SCAN+rVV10": 0.01}}, {"quantity": "reverse barrier", "definition": "The energy of the saddle less that of the path's end.", "eV": {"r²SCAN+rVV10": 0.45, "CCSD(T) on a cluster": 0.44, "HSE06-D3(BJ)": 0.45, "rev-vdW-DF2": 0.4, "RPBE": 0.3, "ωB97M-V on a cluster": 0.42}, "agreement": "The slab's 3 methods with dispersion span 0.05 eV, or 11% of r²SCAN+rVV10's value.", "zero_point_term_to_add_eV": {"r²SCAN+rVV10": -0.02}}, {"quantity": "largest rise", "definition": "Each method's own largest rise from one state to a later one, between the reactants and the products, among the states that it calculated. In r²SCAN+rVV10 it's from the path's start to the saddle.", "eV": {"r²SCAN+rVV10": 3.5, "CCSD(T) on a cluster": 3.55, "HSE06-D3(BJ)": 3.48, "rev-vdW-DF2": 3.39, "RPBE": 4.27, "ωB97M-V on a cluster": 3.44}, "agreement": "The slab's 3 methods with dispersion span 0.11 eV, or 3% of r²SCAN+rVV10's value.", "zero_point_term_to_add_eV": {"r²SCAN+rVV10": 0.0}}, {"quantity": "adsorption energy", "definition": "The energy of the path's start less that of the reactants apart. It's negative where the gas binds, before it reacts. Only places near the reacting sites were searched.", "eV": {"r²SCAN+rVV10": -0.34, "CCSD(T) on a cluster": -0.4, "HSE06-D3(BJ)": -0.42, "rev-vdW-DF2": -0.32, "RPBE": 0.19, "ωB97M-V on a cluster": -0.42}, "agreement": "The slab's 3 methods with dispersion agree on the sign, and span 0.10 eV, or 29% of r²SCAN+rVV10's value. RPBE, without dispersion, has the opposite sign to r²SCAN+rVV10.", "zero_point_term_to_add_eV": {"r²SCAN+rVV10": 0.01}}, {"quantity": "reaction energy"}], "rate_constants": {"about": "log₁₀ of rates in s⁻¹ over one saddle at one site, by harmonic transition-state theory. Each takes its method's energies, and r²SCAN+rVV10's quantum vibrations of the atoms that the zero-point terms cover, with those under 50 cm⁻¹ raised to that. The spread is that of the methods with dispersion. It isn't the whole error, since tunnelling, other paths, anharmonic motion and the other atoms' entropy are left out. None is given where a barrier is too low for the theory, or from a molecule that the method binds by under 3kT. They haven't been checked against measurements, and aren't rates of growth or etching.", "tables": [{"of": "From the gas over the saddle. It's for a free site and an ideal gas at 1 Torr, and holds while adsorbed molecules mostly desorb again. None is given where they would mostly fill the site.", "rates": [{"celsius": 100, "log10_per_second": {"r²SCAN+rVV10": -42.7, "CCSD(T) on a cluster": -42.6, "HSE06-D3(BJ)": -41.4, "rev-vdW-DF2": -41.5, "RPBE": -57.7, "ωB97M-V on a cluster": -40.8}, "spread_in_decades": 1.9}, {"celsius": 200, "log10_per_second": {"r²SCAN+rVV10": -33.5, "CCSD(T) on a cluster": -33.4, "HSE06-D3(BJ)": -32.5, "rev-vdW-DF2": -32.6, "RPBE": -45.3, "ωB97M-V on a cluster": -32.0}, "spread_in_decades": 1.5}, {"celsius": 300, "log10_per_second": {"r²SCAN+rVV10": -27.4, "CCSD(T) on a cluster": -27.4, "HSE06-D3(BJ)": -26.6, "rev-vdW-DF2": -26.7, "RPBE": -37.2, "ωB97M-V on a cluster": -26.2}, "spread_in_decades": 1.2}, {"celsius": 400, "log10_per_second": {"r²SCAN+rVV10": -23.2, "CCSD(T) on a cluster": -23.1, "HSE06-D3(BJ)": -22.5, "rev-vdW-DF2": -22.5, "RPBE": -31.5, "ωB97M-V on a cluster": -22.1}, "spread_in_decades": 1.1}]}, {"of": "From the path's start over the saddle. The molecule can desorb instead, so this doesn't rank gases by how readily they react.", "rates": [{"celsius": 100, "log10_per_second": {"r²SCAN+rVV10": -35.8, "CCSD(T) on a cluster": -36.5, "HSE06-D3(BJ)": -35.6, "rev-vdW-DF2": -34.4, "RPBE": null, "ωB97M-V on a cluster": -35.0}, "spread_in_decades": 2.1}, {"celsius": 200, "log10_per_second": {"r²SCAN+rVV10": -25.9, "CCSD(T) on a cluster": -26.4, "HSE06-D3(BJ)": -25.7, "rev-vdW-DF2": -24.7, "RPBE": null, "ωB97M-V on a cluster": -25.2}, "spread_in_decades": 1.7}, {"celsius": 300, "log10_per_second": {"r²SCAN+rVV10": -19.4, "CCSD(T) on a cluster": -19.8, "HSE06-D3(BJ)": -19.2, "rev-vdW-DF2": -18.4, "RPBE": null, "ωB97M-V on a cluster": -18.8}, "spread_in_decades": 1.4}, {"celsius": 400, "log10_per_second": {"r²SCAN+rVV10": -14.8, "CCSD(T) on a cluster": -15.2, "HSE06-D3(BJ)": -14.7, "rev-vdW-DF2": -14.0, "RPBE": null, "ωB97M-V on a cluster": -14.3}, "spread_in_decades": 1.2}]}, {"of": "Backwards from the path's end over the saddle.", "rates": [{"celsius": 100, "log10_per_second": {"r²SCAN+rVV10": 6.4, "CCSD(T) on a cluster": 6.6, "HSE06-D3(BJ)": 6.5, "rev-vdW-DF2": 7.1, "RPBE": 8.5, "ωB97M-V on a cluster": 6.9}, "spread_in_decades": 0.7}, {"celsius": 200, "log10_per_second": {"r²SCAN+rVV10": 7.7, "CCSD(T) on a cluster": 7.8, "HSE06-D3(BJ)": 7.7, "rev-vdW-DF2": 8.2, "RPBE": 9.3, "ωB97M-V on a cluster": 8.0}, "spread_in_decades": 0.5}, {"celsius": 300, "log10_per_second": {"r²SCAN+rVV10": 8.5, "CCSD(T) on a cluster": 8.6, "HSE06-D3(BJ)": 8.6, "rev-vdW-DF2": 8.9, "RPBE": 9.9, "ωB97M-V on a cluster": 8.8}, "spread_in_decades": 0.4}, {"celsius": 400, "log10_per_second": {"r²SCAN+rVV10": 9.1, "CCSD(T) on a cluster": 9.2, "HSE06-D3(BJ)": 9.1, "rev-vdW-DF2": 9.4, "RPBE": 10.2, "ωB97M-V on a cluster": 9.3}, "spread_in_decades": 0.3}]}]}, "notes": ["HSE06-D3(BJ)'s exact exchange is on VASP's coarser grid (PRECFOCK = Fast). "], "states": {"about": "All of these are r²SCAN+rVV10's, unless a key names another method. An atom's number is its place in the cell, and a bonded neighbour is any atom within about 1.3 times the sum of the covalent radii, which at a saddle can be a mere contact. Energies count from the surface before the step, with any arriving gas far away. An imaginary wavenumber is from DFT's curvature along a direction that the optimiser's model gave, so its size is roughly a lower limit. Stiff vibrations are the harmonic ones above 1300 cm⁻¹, of the atoms around the reacting bonds alone. A slab's gap and edges are those of the whole thin slab at its k-points, surface states and underside included, so they aren't the material's own. Where a molecule has no bound empty level, its LUMO is a state of its box. The dipole is the whole cell's, and is positive where its positive end is on top. Bader's charges are from VASP's smooth valence density, in basins that critic2 found, and in tests lay up to 0.23 e from those of our DFT code (about 6% of Si's, and 10% of H's). ", "in_order": [{"state": "the surface before the step", "is": "a minimum", "lengths_Å": {"O81–Si69": 1.61}, "bonded_neighbours_Å": {"Si69": "O76 1.60, O125 1.61, O81 1.61, O60 1.62", "O81": "Si69 1.61, Si88 1.61"}, "bader_charges_e": {"Si69": 3.24, "O81": -1.61}, "gap_eV": {"r²SCAN+rVV10": 6.52, "HSE06-D3(BJ)": 7.71}, "band_edges_from_the_vacuum_eV": {"r²SCAN+rVV10": {"highest_filled": -8.78, "lowest_empty": -2.26}, "HSE06-D3(BJ)": {"highest_filled": -9.71, "lowest_empty": -2.0}}, "dipole_e_Å": -0.36}, {"state": "the arriving gas", "is": "a molecule of BCl₃", "lengths_Å": {"B127–Cl128": 1.74}, "bonded_neighbours_Å": {"B127": "Cl128 1.74, Cl129 1.74, Cl130 1.74", "Cl128": "B127 1.74"}, "bader_charges_e": {"B127": 2.09, "Cl128": -0.69}, "homo_lumo_gap_eV": {"r²SCAN+rVV10": 5.67, "HSE06-D3(BJ)": 6.54}}, {"state": "the path's start", "is": "a minimum", "energy_eV": -0.34, "lengths_Å": {"B127–O81": 3.0, "Cl128–Si69": 3.68, "B127–Cl128": 1.74, "O81–Si69": 1.61}, "bonded_neighbours_Å": {"Si69": "O76 1.60, O125 1.61, O81 1.61, O60 1.62", "O81": "Si69 1.61, Si88 1.62", "B127": "Cl130 1.74, Cl129 1.74, Cl128 1.74", "Cl128": "B127 1.74"}, "bader_charges_e": {"Si69": 3.24, "O81": -1.62, "B127": 2.09, "Cl128": -0.69, "sum over the atoms from the gas": 0.01}, "gap_eV": {"r²SCAN+rVV10": 5.69, "HSE06-D3(BJ)": 6.58}, "dipole_e_Å": -0.37}, {"state": "the saddle", "is": "a saddle", "energy_eV": 3.16, "lengths_Å": {"B127–O81": 1.36, "Cl128–Si69": 2.08, "O81–Si69": 2.61}, "angles_deg": {"Cl128–B127–O81": 74, "Si69–O81–B127": 115, "B127–Cl128–Si69": 90, "O81–Si69–Cl128": 69}, "bonded_neighbours_Å": {"Si69": "O125 1.61, O76 1.62, O60 1.63, Cl128 2.08", "O81": "B127 1.36, Si88 1.63", "B127": "O81 1.36, Cl129 1.75, Cl130 1.75", "Cl128": "Si69 2.08"}, "bader_charges_e": {"Si69": 3.15, "O81": -1.63, "B127": 2.19, "Cl128": -0.71, "sum over the atoms from the gas": 0.09}, "gap_eV": {"r²SCAN+rVV10": 5.52, "HSE06-D3(BJ)": 6.5}, "dipole_e_Å": -0.51}, {"state": "the path's end", "is": "a minimum", "lengths_Å": {"B127–O81": 1.35, "Cl128–Si69": 2.04, "B127–Cl128": 3.12, "O81–Si69": 3.22}, "stiff_vibrations_per_cm": [1325], "bonded_neighbours_Å": {"Si69": "O125 1.61, O76 1.61, O60 1.63, Cl128 2.04", "O81": "B127 1.35, Si88 1.64", "B127": "O81 1.35, Cl129 1.75, Cl130 1.75", "Cl128": "Si69 2.04"}, "bader_charges_e": {"Si69": 3.16, "O81": -1.62, "B127": 2.2, "Cl128": -0.73, "sum over the atoms from the gas": 0.07}, "gap_eV": {"r²SCAN+rVV10": 5.54, "HSE06-D3(BJ)": 6.51}, "dipole_e_Å": -0.5}]}, "structures": {"about": "Positions in Å of the reacting groups and the atoms that hold them, with the vacuum along +z. The slab is periodic in its plane, so two bonded atoms may be printed a cell apart. The minima and saddles are r²SCAN+rVV10's.", "the path's start": "O60 6.79 5.02 11.68; Si69 6.92 5.10 13.29; O76 7.96 6.26 13.68; O81 5.46 5.38 13.93; Si88 4.19 4.62 13.29; O125 7.44 3.68 13.85; B127 5.39 5.77 16.90; Cl128 7.13 5.69 16.93; Cl129 4.44 4.31 17.03; Cl130 4.59 7.31 16.80", "the saddle": "O60 6.60 5.08 12.05; Si69 7.13 5.21 13.59; O76 8.34 6.28 13.40; O81 4.83 4.16 14.25; Si88 3.85 4.32 12.96; O125 7.55 3.70 13.97; B127 4.66 3.98 15.59; Cl128 6.40 6.05 15.34; Cl129 5.62 2.78 16.43; Cl130 3.37 4.78 16.48", "the path's end": "O60 7.03 5.20 11.71; Si69 7.19 5.30 13.33; O76 8.35 6.38 13.60; O81 4.80 3.42 14.37; Si88 4.01 4.20 13.16; O125 7.50 3.80 13.83; B127 4.79 3.28 15.71; Cl128 5.73 6.02 14.56; Cl129 6.20 2.68 16.55; Cl130 3.35 3.65 16.66"}, "run_times": ["search for the step's paths with the learned potential PET-MAD and D3(BJ) (130 atoms): 3,243 s on 16 vCPUs (AMD EPYC).", "first guesses at the step's saddles with the learned potential PET-MAD and D3(BJ) (130 atoms): 335 s on 16 vCPUs (AMD EPYC).", "searches for saddles and their ends with a learned potential, and not DFT, 3 runs (130 atoms): 8 to 135 s each on one shared H100.", "relaxations with a learned potential, and not DFT, 2 runs (130 atoms): 16 to 67 s each on one shared H100.", "checks of the proposed structures with the learned potential PET-MAD and D3(BJ), 2 runs (130 atoms): 28 to 106 s each on 8 vCPUs (AMD EPYC).", "search for the lowest product with the learned potential PET-MAD and D3(BJ) (130 atoms): 597 s on 16 vCPUs (AMD EPYC).", "single points of a molecule or a capped cluster in HSE06-D3(BJ), ωB97M-V, r²SCAN+rVV10, in a triple-zeta basis, in PySCF, 5 runs (4 to 16 atoms): 41 to 170 s each on 8 vCPUs (AMD EPYC, Intel Xeon).", "CCSD(T) of a molecule or a capped cluster in a triple-zeta basis, with MP2 in a quadruple-zeta one, in PySCF, 2 runs (4 to 12 atoms): 21 to 164 s each on 8 vCPUs (Intel Xeon).", "CCSD(T) of a molecule or a capped cluster in a triple-zeta basis, with MP2 in a quadruple-zeta one, in PySCF, 3 runs (16 atoms): 586 to 1,508 s each on 16 vCPUs (AMD EPYC)."]}